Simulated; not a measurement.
{"subject": "Segregation of S to the coincidence interface of Cu(111) with Ru(0001)", "series": ["Guests at the coincidence interface of Cu(111) with Ru(0001), in which the guest changes", "S at the interfaces of Cu (fcc), in which the other material or the faces that meet changes"], "method": "Plane-wave PAW r²SCAN, at a cutoff of 450 eV, with no spin–orbit coupling, zero-point energy or entropy. The periodic cell has 139 sites and one guest for every 0.72 nm² of the interface, 9.1 Å from its images. Its size is fixed, and its second interface, whose atoms are held, is 14.7 Å away across the Cu. The learned potential PET-MAD proposed forms at the interface from 68 starts. r²SCAN relaxed 8 of those forms, mostly the likeliest to be lowest. The perfect crystal, in a cell of 108 sites, was searched likewise. The starts had the guest both on sites and in holes, and an atom that it replaces goes to the perfect crystal. A guest beside a vacancy wasn't tried, and a large one may lie lower there. Nor was it tried on the sites of the Ru or inside that, where it may lie lower. Relaxations ran to 0.015 eV/Å, looser than the program's default, on 6 k-points with a Gaussian smearing of 0.25 eV. Each energy is a single point on 35 k-points, at a smearing of 0.15 eV, with a search for lower electronic states, extrapolated to no smearing. In those the program solves a few k-points and interpolates to the rest, which isn't its default, and the search's trials take a coarser mesh. The other cells' meshes are about as dense. The other methods are such single points on r²SCAN's lowest structures, scaled to their own volume of Cu: PBEsol (360 eV, lengths × 0.9964) and RPBE (360 eV, lengths × 1.0269). Neighbours are an element's atoms up to 1.25 times as far as its nearest. A segregation energy is a form's energy less that of the guest's lowest form in the perfect crystal, so a negative one means that the interface binds it. Whether the guest would dissolve or precipitate isn't tested.", "known_errors": "In our tests on 6 cases at interfaces, twice the area moved the lowest segregation energy by 0.04 eV on average (8% of the mean size, and at most 0.11 eV), and the change in the work of separation by 0.07 eV on average (8% of the mean size, and at most 0.18 eV). Harder searches on other potentials found a form over 0.05 eV lower, in the bulk or at the interface, in none of 20 random cases, and on the faces in 4 of 20. None of those tests had a compound wire or SiO2. ", "lab_check": "Too few measurements could be compared to pass or fail our segregation energies at interfaces. Against the only one, a loosely measured enthalpy at Al's interface with Al₂O₃, r²SCAN bound the guest too weakly, by 57% of the measured size.", "clean_interface": {"method": "r²SCAN", "surface_cells_of_wire_and_partner": [13, 12], "angle_between_their_shortest_lattice_vectors_deg": 16.1, "wire_strain_percent": 0, "partner_principal_strains_percent": [-2.7, -2.7], "wire_thickness_A": 14.7, "partner_thickness_A": 8.7, "wire_atoms_in_a_full_layer": 13, "wire_atoms_added_at_the_interface": 0, "wires_outer_layers": [{"atoms": 13, "spacing_from_the_partners_first_layer_A": 2.29}], "pairs_across_the_interface": {"Cu-Ru": {"shortest_A": 2.47, "within_3.34_A": {"pairs_per_nm2": 58.4, "mean_A": 2.85}}}, "work_of_separation_J_m2": 3.27, "work_of_parting_one_layer_within_the_wire_J_m2": 3.22, "found_by": "learned potentials' searches over translations and the number of the wire's atoms, with the lowest forms relaxed in r²SCAN. The orientation and termination were chosen, and the interface was kept sharp."}, "in_the_perfect_crystal": [{"form": "in place of Cu", "r²SCAN": {"site_without_the_guest": {"neighbours": "12 Cu at a mean 2.53 Å", "Voronoi_volume_A3": 11.4}, "guest_to_neighbours_A": {"Cu": [2.55, 2.55, 2.55, 2.56, 2.56, 2.56, 2.56, 2.56, 2.57, 2.57, 2.57, 2.57]}, "guest_Voronoi_volume_A3": 11.9, "largest_move_of_the_host_A": 0.04, "guest_Bader_charge_e": -0.75}}, {"form": "interstitial", "r²SCAN": {"nearest_site_of_the_clean_cell_A": 1.5, "guest_to_neighbours_A": {"Cu": [2.08, 2.12, 2.13, 2.14, 2.16, 2.23]}, "guest_Voronoi_volume_A3": 9.6, "largest_move_of_the_host_A": 0.58, "guest_Bader_charge_e": -0.8, "above_the_lowest_eV": 1.96}}], "at_the_interface": [{"form": "in place of Cu, 0.7 Å from the plane", "such_places_per_nm2": 4.17, "r²SCAN": {"site_without_the_guest": {"neighbours": "9 Cu at a mean 2.53 Å and 3 Ru at a mean 2.80 Å", "Voronoi_volume_A3": 12.2}, "guest_off_that_site_A": 0.68, "guest_to_neighbours_A": {"Cu": [2.26, 2.28, 2.51, 2.66, 2.69], "Ru": [2.29, 2.44, 2.46]}, "guest_Voronoi_volume_A3": 12.5, "largest_move_of_the_host_A": 0.14, "guest_Bader_charge_e": -0.67, "segregation_energy_eV": -0.6}}, {"form": "in place of Cu, 0.6 Å from the plane", "such_places_per_nm2": 4.17, "r²SCAN": {"site_without_the_guest": {"neighbours": "9 Cu at a mean 2.54 Å and 3 Ru at a mean 2.81 Å", "Voronoi_volume_A3": 12.2}, "guest_off_that_site_A": 0.85, "guest_to_neighbours_A": {"Cu": [2.28, 2.3, 2.42, 2.7], "Ru": [2.29, 2.35, 2.44]}, "guest_Voronoi_volume_A3": 12.4, "largest_move_of_the_host_A": 0.38, "guest_Bader_charge_e": -0.66, "segregation_energy_eV": -0.55}}, {"form": "in place of Cu, 1.2 Å from the plane (the roomiest site)", "such_places_per_nm2": 4.17, "r²SCAN": {"site_without_the_guest": {"neighbours": "9 Cu at a mean 2.52 Å and 1 Ru at a mean 2.47 Å", "Voronoi_volume_A3": 12.2}, "guest_off_that_site_A": 0.41, "guest_to_neighbours_A": {"Cu": [2.28, 2.28, 2.52, 2.53, 2.53, 2.64], "Ru": [2.33]}, "guest_Voronoi_volume_A3": 12.5, "largest_move_of_the_host_A": 0.13, "guest_Bader_charge_e": -0.68, "segregation_energy_eV": -0.54}}, {"form": "in place of Cu, 1.1 Å from the plane", "such_places_per_nm2": 4.17, "r²SCAN": {"site_without_the_guest": {"neighbours": "9 Cu at a mean 2.54 Å and 3 Ru at a mean 2.73 Å", "Voronoi_volume_A3": 12.2}, "guest_off_that_site_A": 0.55, "guest_to_neighbours_A": {"Cu": [2.29, 2.4, 2.53, 2.69], "Ru": [2.3, 2.36, 2.42]}, "guest_Voronoi_volume_A3": 12.6, "largest_move_of_the_host_A": 0.27, "guest_Bader_charge_e": -0.65, "segregation_energy_eV": -0.54}}, {"form": "in place of Cu, 1.1 Å from the plane", "such_places_per_nm2": 1.39, "r²SCAN": {"site_without_the_guest": {"neighbours": "9 Cu at a mean 2.54 Å and 3 Ru at a mean 2.68 Å", "Voronoi_volume_A3": 12.0}, "guest_off_that_site_A": 0.41, "guest_to_neighbours_A": {"Ru": [2.38, 2.38, 2.38], "Cu": [2.49, 2.54, 2.56, 2.67, 2.7, 2.72, 2.94, 2.94, 2.97]}, "guest_Voronoi_volume_A3": 12.5, "largest_move_of_the_host_A": 0.11, "guest_Bader_charge_e": -0.66, "segregation_energy_eV": -0.39}}, {"form": "in place of Cu, 3.2 Å from the plane", "such_places_per_nm2": 4.17, "r²SCAN": {"site_without_the_guest": {"neighbours": "12 Cu at a mean 2.53 Å", "Voronoi_volume_A3": 11.4}, "guest_to_neighbours_A": {"Cu": [2.41, 2.44, 2.49, 2.5, 2.52, 2.53, 2.57, 2.59, 2.62, 2.68, 2.69, 2.76]}, "guest_Voronoi_volume_A3": 11.9, "largest_move_of_the_host_A": 0.14, "guest_Bader_charge_e": -0.75, "segregation_energy_eV": -0.07}}, {"form": "in place of Cu, 3.3 Å from the plane (the tightest site)", "such_places_per_nm2": 1.39, "r²SCAN": {"site_without_the_guest": {"neighbours": "12 Cu at a mean 2.52 Å", "Voronoi_volume_A3": 11.3}, "guest_to_neighbours_A": {"Cu": [2.51, 2.51, 2.52, 2.53, 2.53, 2.54, 2.54, 2.56, 2.57, 2.59, 2.61, 2.62]}, "guest_Voronoi_volume_A3": 11.7, "largest_move_of_the_host_A": 0.07, "guest_Bader_charge_e": -0.75, "segregation_energy_eV": 0.01}}], "lowest_form": {"segregation_energy_eV": {"r²SCAN": -0.6, "PBEsol": -0.59, "RPBE": -0.67}, "agreement": "The methods agree on the sign. In r²SCAN, PBEsol and RPBE the interface binds the guest. They span 0.08 eV, or 12% of the largest."}, "cohesion": {"method": "The cell is parted between its two materials by 13 Å of vacuum, with a dipole correction, and relaxed. The change in the work of separation is the guest's energy on the faces less that in its lowest form at the interface (Rice and Wang's measure), so a positive one strengthens it and a negative one embrittles it. This is ideal brittle parting, with no plasticity, and it matters only as far as the guest gathers there. r²SCAN relaxed 5 of the potential's forms on the faces. The two materials stay joined at the cell's second interface.", "lab_check": "This sort missed its lab check, of the sign of a guest's effect on adhesion. With the guest in the lowest form that counted on either face, r²SCAN (in some cases r²SCAN+rVV10) had the right sign in 12 of 13 cases where it lowers a measured adhesion, and in 6 of 11 where it raises one (3 of 11 before we found values on oxides' faces unsound, and stopped counting them). With the guest kept on the wire's face those were 9 of 13 and 9 of 11. Most of the measurements are loose, and a bare face can be far more reactive than a real one.", "doubts": ["Some of these results are doubtful; see the notes after them."], "with_the_guest_on_the_face_of_the_wire": {"form": "added, 1.6 Å beyond the outermost plane of the face of Cu", "r²SCAN": {"guest_to_neighbours_A": {"Cu": [2.21, 2.21, 2.21]}, "largest_move_of_the_host_A": 0.13, "guest_Bader_charge_e": -0.64, "change_in_work_function_eV": 0.29, "segregation_energy_eV": -2.22}, "change_in_work_of_separation_eV_per_guest": {"r²SCAN": -1.62, "PBEsol": -1.38, "RPBE": -1.32}, "at_this_coverage": {"r²SCAN": {"J_m2": -0.36, "percent_of_the_clean_work": -11.0}}, "agreement": "The methods agree on the sign. In r²SCAN, PBEsol and RPBE it lowers the work of this parting, which isn't the easiest. They span 0.30 eV, or 19% of the largest."}, "with_the_guest_on_the_face_of_the_other_material": {"form": "added, 1.7 Å beyond the outermost plane of the face of Ru", "r²SCAN": {"guest_to_neighbours_A": {"Ru": [2.3, 2.3, 2.3]}, "largest_move_of_the_host_A": 0.11, "guest_Bader_charge_e": -0.48, "change_in_work_function_eV": 0.03, "segregation_energy_eV": -3.32}, "change_in_work_of_separation_eV_per_guest": {"r²SCAN": -2.72, "PBEsol": -2.61, "RPBE": -2.55}, "at_this_coverage": {"r²SCAN": {"J_m2": -0.61, "percent_of_the_clean_work": -18.5}}, "agreement": "The methods agree on the sign. In r²SCAN, PBEsol and RPBE it lowers the work of separation of the interface. They span 0.17 eV, or 6% of the largest."}, "notes_on_the_results": {"doubts": ["The clean Cu parts more easily within itself, so this isn't where the joint would break, and its own atoms may also gain by staying on the other face."]}}, "structure": {"about": "The lowest form at the interface, relaxed in r²SCAN, in Å, from the guest outwards. The interface is normal to z.", "cell": [[8.849, 2.189, 0.0], [-6.32, 6.568, 0.0], [0.0, 0.0, 23.36]], "atoms": "S 0.00 0.00 0.00; Cu -0.71 2.09 -0.48; Cu -2.19 -0.33 -0.55; Ru 1.01 -1.00 1.79; Ru -1.52 -0.25 1.89; Ru 0.37 1.58 1.84; Cu -0.54 -2.37 -0.61; Cu -0.66 0.45 -2.54; Cu 1.85 1.90 -0.42; Cu 1.94 -2.41 -0.44; Cu 0.66 -1.71 -2.62; Cu 1.92 0.46 -2.52; Cu 3.20 -0.32 -0.44; Ru -0.95 -2.86 1.82; Ru 2.91 0.88 1.81; Ru -2.16 2.34 1.84; Cu -1.92 -1.73 -2.61; Cu 0.62 2.65 -2.54; Cu -3.26 1.90 -0.44; Cu -1.94 2.64 -2.54; Cu -3.24 0.48 -2.57; Ru -0.48 -1.35 3.93; Ru 1.42 0.48 3.95; Cu 0.76 4.13 -0.47; Ru 3.49 -1.69 1.83; Ru -1.13 1.23 3.96; Ru 1.62 -3.56 1.83; Cu 3.16 -1.73 -2.53; Ru -3.47 -2.02 1.84; Ru -4.05 0.51 1.83; Cu -4.57 -0.37 -0.47; Cu -0.64 -3.90 -2.57; Cu -0.66 -0.99 -4.62; Cu 0.61 1.19 -4.58; Ru 2.05 -2.08 3.97; Ru -3.03 -0.60 3.95; Ru 0.77 3.05 3.95; Cu 1.89 -0.98 -4.61; Cu 4.43 -2.46 -0.43; Cu 4.42 0.45 -2.54; Cu -1.93 1.19 -4.60; Ru 0.14 -3.89 3.93; Ru 3.92 -0.24 3.94; Ru -2.40 -3.16 3.92; Cu 0.60 -3.18 -4.63; Cu 3.14 1.21 -4.60; Cu -3.20 -0.99 -4.63; Ru -3.65 1.96 3.96; Cu -0.67 3.37 -4.61; Cu -4.46 2.68 -2.52; Cu 5.77 -0.40 -0.54; Cu -1.93 -3.19 -4.63; Cu -5.67 1.97 -0.44; Cu 1.86 3.39 -4.61; Ru 0.98 -0.97 6.10; Cu -5.74 0.48 -2.51; Ru -1.55 -0.25 6.09; Ru 0.35 1.58 6.10; Cu 3.13 -3.18 -4.59; Cu 4.41 -0.99 -4.60; Cu 5.68 -1.77 -2.56; Cu -4.47 1.21 -4.60; Ru 4.56 -2.80 3.96; Cu 0.60 -0.26 -6.67; Ru 6.01 -2.42 1.82; Ru -0.92 -2.79 6.08; Ru 2.89 0.85 6.11; Ru -5.55 0.13 3.95; Ru -2.18 2.31 6.12; Cu -1.93 -0.26 -6.67; Cu -0.67 1.92 -6.66; Ru -6.62 1.20 1.82; Cu -0.68 -2.45 -6.68; Cu 1.85 1.93 -6.66; Ru 1.61 -3.52 6.12; Ru 3.52 -1.70 6.13; Ru -3.43 -2.07 6.09; Cu 1.86 -2.44 -6.66; Ru -4.08 0.49 6.11; Cu 3.13 -0.25 -6.66; Cu -3.20 1.93 -6.65; Cu 0.58 4.11 -6.68; Cu -4.47 -0.24 -6.67; Ru -0.49 -1.31 8.21; Cu 4.38 -2.44 -6.66; Ru 1.43 0.50 8.23; Ru -1.15 1.19 8.22; Ru 2.06 -2.02 8.21; Cu 5.65 -0.25 -6.68; Cu -0.66 0.47 -8.73; Ru -3.05 -0.62 8.21; Ru 0.77 3.02 8.23; Cu 0.58 -1.72 -8.73; Ru 6.04 -2.43 6.10; Cu 1.86 0.48 -8.74; Cu -5.74 1.93 -6.68; Ru -6.60 1.22 6.10; Ru 0.13 -3.85 8.22; Ru -2.36 -3.18 8.21; Cu -1.95 -1.71 -8.74; Ru 3.97 -0.25 8.22; Cu 0.58 2.66 -8.74; Ru -3.70 1.95 8.21; Cu -1.94 2.66 -8.70; Cu -3.20 0.49 -8.73; Cu 3.11 -1.70 -8.71; Cu -0.71 -3.91 -8.73; Cu 4.38 0.50 -8.73; Ru 4.59 -2.84 8.21; Ru -5.57 0.14 8.23; Cu -4.48 2.67 -8.71; Cu -5.75 0.48 -8.74; Cu 0.52 -0.29 10.48; Cu 5.63 -1.70 -8.73; Cu -1.89 -0.22 10.46; Cu -0.64 2.07 10.51; Cu 1.83 1.95 10.45; Cu -0.72 -2.50 10.46; Cu -0.69 -1.00 -10.81; Cu 0.59 1.20 -10.82; Cu 2.95 -0.25 10.51; Cu 1.82 -0.99 -10.78; Cu -1.91 1.21 -10.77; Cu 1.77 -2.56 10.60; Cu -3.10 1.96 10.60; Cu 0.54 -3.20 -10.76; Cu -3.20 -0.96 -10.81; Cu 3.10 1.24 -10.82; Cu -0.70 3.42 -10.78; Cu -4.43 -0.26 10.48; Cu -1.99 -3.16 -10.81; Cu 1.81 3.40 -10.82; Cu 3.10 -3.16 -10.72; Cu 4.35 -0.92 -10.76; Cu 4.27 -2.32 10.60; Cu -4.47 1.21 -10.77; Cu 5.56 -0.19 10.46; Cu -5.69 1.83 10.51; Cu 6.86 -2.37 10.48"}, "run_times": ["relaxations with the learned potential PET-MAD, which propose the guest's sites, 3 runs (108 to 139 atoms): 121 to 440 s each on 16 vCPUs (AMD EPYC).", "r²SCAN relaxation, 16 runs (108 to 140 atoms): 79 to 557 s each on 8 vCPUs (AMD EPYC).", "r²SCAN single point, with a search for lower electronic states, in the DFT code, 2 runs (108 to 139 atoms): 354 to 867 s each on 16 vCPUs (AMD EPYC).", "r²SCAN single point, with a search for lower electronic states, in the DFT code, 9 runs (108 to 140 atoms): 29 to 107 s each on one H200.", "PBEsol stresses of the perfect crystal, for its lattice, in the DFT code (1 atoms): 4 s on 16 vCPUs (AMD EPYC).", "PBEsol single point, with a search for lower electronic states, in the DFT code, 2 runs (108 atoms): 319 to 324 s each on 8 vCPUs (AMD EPYC).", "RPBE stresses of the perfect crystal, for its lattice, in the DFT code (1 atoms): 5 s on 16 vCPUs (AMD EPYC).", "RPBE single point, with a search for lower electronic states, in the DFT code, 2 runs (108 atoms): 350 to 466 s each on 8 vCPUs (AMD EPYC).", "r²SCAN single point, with a search for lower electronic states, in the DFT code, 5 runs (139 atoms): 59 to 81 s each on one H100.", "PBEsol single point, with a search for lower electronic states, in the DFT code, 3 runs (139 to 140 atoms): 26 to 40 s each on one H200.", "PBEsol single point, with a search for lower electronic states, in the DFT code, 3 runs (139 to 140 atoms): 26 to 44 s each on one H100.", "RPBE single point, with a search for lower electronic states, in the DFT code, 6 runs (139 to 140 atoms): 26 to 43 s each on one H200.", "r²SCAN relaxation, 5 runs (139 to 140 atoms): 13 to 28 s each on one H200.", "r²SCAN relaxation (140 atoms): 16 s on one H100."]}